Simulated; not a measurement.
{"formula": "Ti5Ge3", "space_group": "P6_3/mcm", "property": "dilute substitutional solute", "of": {"solute": "P"}, "method": {"name": "r²SCAN supercell, relaxed in a fixed cell and corrected for its strain", "program": "dft", "known_error": "In pure non-magnetic metals, plain r²SCAN missed 22 measured heats of solution by 0.13 eV on average and up to 0.5, 32 changes of volume by 0.6 Å³ and up to 3.8, with transition metals' the worst, and 18 bindings with a vacancy by 0.07 eV and up to 0.2, and all three heats at saturation were 0.3 to 0.7 eV too high; no compound was checked."}, "notes": ["Those differ slightly, which adds to the error of any difference between the runs, and can by itself fail a check.", "One atom of P took the place of one of Ge or Ti in a supercell of 96 atoms that repeats every 10.4 Å, and the atoms were relaxed in the fixed cell. Each of three unlike sites was calculated.", "An element's sites are numbered in the order in which the structure lists them."], "structure": {"cell": {"a": 7.55, "c": 5.194}, "sites": [["Ti", "4d", "1/3", "2/3", 0], ["Ti", "6g", 0.251, 0, 0.25], ["Ge", "6g", 0.6109, 0, 0.25]], "relaxed_in": "r²SCAN", "starting_structure": "a measured one from the Crystallography Open Database"}, "values": {"replaces": "Ge", "heat_of_solution_from_its_element_eV": -3.14, "chemical_potential_of_the_replaced_atom_for_that_heat_from_its_element_eV": -1.94, "heat_of_solution_at_saturation_eV": 0.11, "change_of_volume_Å3_per_solute_atom": -4.4}, "ground_state": {"method": "r²SCAN", "program": "dft", "energy_above_hull_meV_per_atom": 0, "magnetic_order": "none"}, "notes_on_the_results": {"notes": ["Its heat of solution on Ge is −3.14 eV, counted from black P (space group Cmce; measured enthalpies usually start from red P or else from white P, which lies higher), so dissolving it gives off heat. That is for the growth of the host that favours the solute most, with a chemical potential, counted from the element at 0 K, of −1.94 eV for Ge, in equilibrium with solid Ti₂Ge from Alexandria. The heat would be −0.50 eV on Ti2 and 1.36 eV on Ti1, in the growth that favours each. So those differences needn't be site preferences. The P prefers the site of Ge to that of Ti2 by 3.43 eV where the host is grown poorest in Ge, and the site of Ge to that of Ti2 by 1.33 eV where it is poorest in Ti. At saturation the heat on Ge is 0.11 eV, with chemical potentials, counted from the elements at 0 K, of −2.09 eV for P and −0.78 eV for Ge, in equilibrium with solid Ti₃P₂ (structure by analogy) and solid Ti₇P₄ from the Materials Project. That heat depends on how stable solid Ti₃P₂ really is, for which only a predicted structure was used. The higher the heat at saturation, the less dissolves.", "With the P on Ge, relaxing moves the nearest atoms: 9 Ti by 0.06 Å inwards on average; 2 Ge by 0.04 Å outwards. The P ends 0.03 Å off the site, and as nearest neighbours has 9 Ti at 2.51 to 2.71 Å and 2 Ge at 3.14 Å. By the cell's stress and the host's bulk modulus, each atom of P would shrink the crystal by 4.4 Å³, or 28% of a mean atom's volume. This state has no moments, and no run started with one on the solute.", "On Ti2 the P would change the volume by +6.3 Å³, ends 2.14 Å off the site, and has 5 Ti at 2.37 to 2.49 Å. On Ti1 it would change the volume by −0.1 Å³, and has 4 Ti at 2.41 to 2.78 Å and 6 Ge at 2.55 to 3.04 Å.", "No site between the atoms was calculated. Each cell was relaxed again after the P had been pushed 0.3 Å off its place, so that no symmetry could hold it. That lowered the cell's energy by 1.99 eV for the lone P on Ti2 and 0.02 eV for the lone P on Ti1, and the results above are for those forms. A lower form may still have been missed. Zero-point motion and the entropy of vibrations are left out."]}, "run_times": {"this_property": ["Choice of a supercell: 2 s on 16 vCPUs (AMD EPYC).", "r²SCAN single point (16 atoms, 900 k-points): 51 s on 4 vCPUs (Intel Xeon).", "r²SCAN single point, 9 runs: from 14 s (16 atoms, 900 k-points) to 10 min (96 atoms, 12 k-points, spin-polarised) on 16 vCPUs (AMD EPYC), summing to 44 min.", "r²SCAN single point, 2 runs (96 atoms, 150 k-points): 8.1 to 8.4 min each on 32 vCPUs (AMD EPYC).", "r²SCAN relaxation in a fixed cell, 13 runs (96 atoms, 12 k-points): from 80 s (3 steps) to 22 min (spin-polarised, 12 steps) on 16 vCPUs (AMD EPYC), summing to 71 min.", "r²SCAN single point (96 atoms, 150 k-points, spin-polarised): 3.6 h on 32 vCPUs (AMD EPYC).", "Together these used 156 vCPU-hours.", "Its runs, timed or not, include those on the perfect crystal, but not any shared ones behind its elements' energies and its competing phases."]}}